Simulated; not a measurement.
{"formula": "C18H32CdN6O8", "space_group": "C2", "property": "point defect", "of": {"defect": "N vacancy", "site_is_one_of": [["N", "4c", 0.045, 0, 0.9346], ["N", "4c", 0.1371, 0.5569, 0.5467], ["N", "4c", 0.154, 0.3014, 0.8255]]}, "method": {"name": "r²SCAN+rVV10 supercell at one k-point, searched from several starting structures in PBEsol, corrected for its size, and set against HSE06's band edges", "program": "VASP 6.6.1, with our DFT code for the band edges and the permittivity, and pydefect 0.10.1 for the correction", "known_error": "Seven anion vacancies' levels were 0.6 eV from measured ones on average; formation energies were 0.5 eV off for Schottky and Frenkel pairs, nearly all in halides, and a like calculation of neutral oxygen vacancies was 0.8 eV off."}, "notes": ["Charges from +3 to −1 were calculated, in a supercell of 130 atoms whose images lie 10.5 Å apart. There, at one mean-value k-point, away from Γ, VASP relaxed eleven defect structures with PBEsol, and then, with r²SCAN+rVV10, the best at each charge that the defect held. A relaxation stops, often at its first step in the second functional, once it is predicted to gain under 4 meV more in the first or 8 meV in the second, and that gain is counted. One that runs out of steps may have up to 50 meV left. The size correction (after Kumagai and Oba) uses a static permittivity of 3.1 to 3.9 by axis.", "Only the nearest neighbours are listed, so longer bonds may be left out.", "The remaining notes are on the crystal's structure and ground state.", "The gap in r²SCAN+rVV10 is typically 20 to 30% too narrow, by our tests."], "caution": "Some of these results are doubtful; see the notes after them.", "values": {"stable_charges": null, "transition_levels": null, "formation_energy_with_fermi_level_at_valence_band_top_eV": null, "formation_energy_with_fermi_level_in_mid_gap_eV": null}, "structure": {"cell": {"a": 25.665, "b": 5.437, "c": 8.975, "beta": 107.25}, "sites": [["N", "4c", 0.045, 0, 0.9346], ["N", "4c", 0.1371, 0.5569, 0.5467], ["N", "4c", 0.154, 0.3014, 0.8255], ["H", "4c", 0.012, 0.1436, 0.6432], ["H", "4c", 0.0151, 0.8777, 0.8812], ["H", "4c", 0.0304, 0.8294, 0.6422], ["H", "4c", 0.0703, 0.0578, 0.5866], ["H", "4c", 0.0651, 0.9175, 0.0374], ["H", "4c", 0.0997, 0.854, 0.4088], ["H", "4c", 0.1123, 0.8956, 0.8612], ["H", "4c", 0.1278, 0.3761, 0.5488], ["H", "4c", 0.1485, 0.8117, 0.2111], ["H", "4c", 0.1674, 0.145, 0.7849], ["H", "4c", 0.1758, 0.6468, 0.9156], ["H", "4c", 0.1829, 0.5463, 0.307], ["H", "4c", 0.1952, 0.8384, 0.4007], ["H", "4c", 0.2334, 0.1347, 0.1544], ["H", "4c", 0.239, 0.9252, 0.0092], ["H", "4c", 0.2519, 0.3212, 0.7971], ["Cd", "2a", 0, 0.3339, 0], ["C", "4c", 0.0464, 0.0164, 0.6657], ["C", "4c", 0.0748, 0.5134, 0.2862], ["C", "4c", 0.0804, 0.0358, 0.8362], ["C", "4c", 0.1071, 0.2887, 0.8637], ["C", "4c", 0.1179, 0.6769, 0.3955], ["C", "4c", 0.1643, 0.7208, 0.3239], ["C", "4c", 0.1661, 0.6733, 0.6749], ["C", "4c", 0.1838, 0.5267, 0.8273], ["C", "4c", 0.2448, 0.4735, 0.8679], ["O", "4c", 0.0428, 0.6245, 0.1697], ["O", "4c", 0.0747, 0.2885, 0.3106], ["O", "4c", 0.0864, 0.4652, 0.9113], ["O", "4c", 0.1802, 0.8916, 0.6753]], "relaxed_in": "r²SCAN+rVV10", "starting_structure": "a measured one from the Crystallography Open Database"}, "ground_state": {"method": "r²SCAN+rVV10", "program": "our DFT code", "energy_above_hull_meV_per_atom": 110, "magnetic_order": "none"}, "notes_on_the_results": {"notes": ["The band edges are HSE06's, by our DFT code, 6.3 eV apart. Aligned by the mean electrostatic potential, HSE06's valence-band top lies 0.74 eV below r²SCAN+rVV10's, and its conduction-band bottom 0.47 eV above r²SCAN+rVV10's, whose gap is 5.07 eV with the supercell's settings. Unless it is said below, a deep level stays put while those edges move, so its depth changes by that edge's shift.", "The defect's levels aren't settled, since at a charge of −1 the whole cell rearranged. Started from the same rearrangement, the perfect supercell gains nothing that matters in PBEsol, so the rearrangement is the defect's own, and reaches too far for this cell.", "The study goes on without counting those runs of the defect, so none of the numbers below is settled. As the Fermi level rises through the gap, the defect's charge goes from +1 to 0, then −1. (+1/0) lies 1.15 eV above the valence-band top and 5.14 eV below the conduction-band bottom. (0/−1) lies 4.09 eV above the valence-band top and 2.19 eV below the conduction-band bottom. A missing state could only deepen the donor level.", "At a charge of +1, one H atom nearby moves 1.3 Å, into the empty site, and then has 2 C at 1.28 to 1.38 Å. At a charge of 0, with one unpaired electron and 74% of the atoms' spin on one C and one O, one H atom nearby moves 1.4 Å, and then has 1 C at 1.10 Å, while 3 other H atoms move 1.1 to 1.3 Å, and one C and one H have formed a bond of 1.10 Å. At a charge of −1, one H atom nearby moves 1.5 Å, into the empty site, and then has 1 C at 1.10 Å, while 4 other H atoms move 0.8 to 1.3 Å.", "Formation energy, not settled: 2.42 eV with the Fermi level in mid-gap (1.27 eV at the valence-band top and 0.22 eV at the conduction-band bottom), with a chemical potential, counted from the element at 0 K, of −0.56 eV for N, in equilibrium with elemental C, solid NH₃·H₂O, solid CH₄ from the Materials Project and solid H₂O from the Materials Project. By these energies the crystal can't form from H₂, N₂ and O₂ at 1000 K and 1 bar (−0.71 eV for H, −1.03 eV for N and −1.10 eV for O), so, of the growths that its competing phases allow, the one that needs the least of those gases is taken, whether or not it is the best. These energies put the crystal 110 meV per atom above its competing phases of other formulas, so it is taken as level with them, which narrows the chemical potentials' range or fixes them.", "At a charge of −1 the defect can capture a hole from the valence-band top, which frees 4.09 eV. Its luminescence isn't settled, since its levels aren't, so these numbers are only for information. The atoms then move, by 3.3 amu^½ Å in mass-weighted distance, and give 0.80 eV to phonons, so the emission peaks at 3.29 eV. Of that relaxation, 0.22 eV is the correction for the cell's size, mostly for the ions' polarisation beyond it. The motion and its forces are only those within the cell. By the forces that set off that motion, the phonons' mean energy is 134 meV, and so the Huang–Rhys factor is 6.0. That makes the band 0.77 eV wide at half its height in the cold, and 0.77 eV at 300 K. The two states' parabolas cross 3.4 eV up, which is the classical barrier to capture without light. Any error in HSE06's gap passes into these energies.", "At a charge of −1 at least one starting structure didn't settle, or rearranged the whole cell, and is left out. It didn't settle on every site, so a lower one may have been missed.", "These further numbers aren't settled. Another state at a charge of −1 isn't counted, since the whole cell rearranged. If it is counted, then by r²SCAN+rVV10's own states, at +1, 0 and −1, (0/−1) lies 2.47 eV above the valence-band top. The formation energy in mid-gap is then 1.75 eV, under the conditions of growth that favour the defect most."]}, "run_times": {"this_property": ["Our DFT code, r²SCAN single point, 2 runs (65 atoms): 12 s (15 k-points) and 27 s (80 k-points) on 16 vCPUs (AMD EPYC).", "Our DFT code, r²SCAN single point with band energies, 3 runs (65 atoms, 15 k-points): from 21 s (bands at 25 k-points) to 44 s (bands at 44 k-points) on 16 vCPUs (AMD EPYC), summing to 95 s.", "Our DFT code, HSE06 single point with band energies (65 atoms, 15 k-points, bands at 5 k-points): 6.6 min on 16 vCPUs (AMD EPYC).", "Our DFT code, r²SCAN single point with band energies (65 atoms, 36 k-points, bands at 4 k-points): 17 s on 16 vCPUs (AMD EPYC).", "Our DFT code, r²SCAN DFPT Γ-point phonons, permittivity and Born charges with their ground state (65 atoms, 15 k-points, further k-points of its own for the field's response): 3.5 min on 16 vCPUs (AMD EPYC).", "pydefect, finite-size charge corrections, 11 runs: 1 to 4 s each on 4 vCPUs, summing to 25 s.", "Its runs, timed or not, include those on the perfect crystal, and any on an element, but not those behind its hull of competing phases."]}}